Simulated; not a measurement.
{"formula": "Pa2H2SeS", "space_group": "P-3m1", "property": "electric field gradients and quadrupole couplings", "method": {"name": "r²SCAN", "program": "dft", "known_error": "In our tests on 74 crystals, none a known magnet or with a U, 83 quadrupole couplings lay typically 10% from the measured ones, but small ones can be far off, and in four salts with nearly degenerate d orbitals Fe's Mössbauer splittings were mostly 1.6 to 3 times too large."}, "notes": ["The gradients are for atoms at rest. Vzz is the tensor's principal value of largest size. A coupling is the size of eQVzz/h, for the isotope's tabulated quadrupole moment Q (Stone, IAEA, INDC(NDS)-0833, 2021).", "Spin–orbit coupling is left out, which can move the gradients at and beside Pa. In our tests it moved some heavy elements' by next to nothing, and Bi's in Bi₂Se₃ by over half.", "The gradients are those of the magnetic state, whose order, uneven filling of the orbitals or slight distortion can give a site a gradient or an asymmetry that the structure's symmetry forbids. Where it makes a site's atoms differ, the largest is given. An NQR line leaves out the hyperfine field of that order, which would split it.", "Our tests had no ²H.", "The remaining notes are on the crystal's structure and ground state.", "Few compounds of Pa have been made, so a missing competing phase is likelier than usual.", "A partly filled 5f shell has several states in r²SCAN, and a calculation can end in one that is up to 0.1 eV per atom above the lowest, with another gap and another ranking of the magnetic orders. In our tests, r²SCAN's volumes for metals with moments on uranium, plutonium or americium ran from 6% too small to 15% too large.", "The ground state's moments on protactinium are the spins alone, without the orbital moments that spin–orbit coupling brings. The real moments on protactinium, and their order, may be quite different, and in many such metals they vanish.", "DFT can miss strong correlation in the 5f bands of protactinium, so the real states at the Fermi level may be quite different.", "r²SCAN can give a metal moments that are too large, or that the real one lacks, and can choose the wrong order."], "caution": "Some of these results are doubtful; see the notes after them.", "values": {"sites": {"Pa": {"Vzz_1e21_V_per_m2": null}, "H": {"Vzz_1e21_V_per_m2": -0.52, "asymmetry": 0.0, "isotope": "2H", "quadrupole_coupling_size_MHz": 0.036, "highest_NQR_line_MHz": 0.027}, "Se": {"Vzz_1e21_V_per_m2": 3.14, "asymmetry": 0.0}, "S": {"Vzz_1e21_V_per_m2": 0.23, "asymmetry": 0.0, "Vzz_axis": "along c", "isotope": "33S", "quadrupole_coupling_size_MHz": 0.381, "highest_NQR_line_MHz": 0.19}}}, "structure": {"cell": {"a": 3.845, "c": 7.714}, "sites": [["Pa", "2d", "1/3", "2/3", 0.2681], ["H", "2d", "1/3", "2/3", 0.7451], ["Se", "1a", 0, 0, 0], ["S", "1b", 0, 0, 0.5]], "relaxed_in": "r²SCAN", "starting_structure": "a calculated one from the Alexandria database"}, "ground_state": {"method": "r²SCAN", "program": "dft", "energy_above_hull_meV_per_atom": 0, "magnetic_order": "antiferromagnetic", "kind_of_order_is_decided_in_this_method": false}, "notes_on_the_results": {"notes": ["In 10²¹ V/m², Vzz comes out as +37.8 (asymmetry 0.00) at Pa. That isn't given as a value, since the f shell may be partly filled, and this calculation can't be relied on for which of its orbitals are filled.", "By Löwdin's projections, S's p orbital along the axis of Vzz holds 1.43 electrons, and the two across it 1.46 each on average. These counts move charge from anions to cations, so they compare only between sites with like neighbours, and to about 0.03 electron. In our tests an imbalance of under 0.2 electron followed the gradient poorly.", "At H and Se, a coarser mesh of k-points may change the gradient by up to a quarter, or by 0.04 × 10²¹ V/m² where it is small.", "The remaining notes are on the crystal's structure and ground state.", "The magnetic order is undecided, since the lowest states are too close to rank with confidence.", "Spin–orbit coupling takes the ground state's density of states at the Fermi level from 0.63 to 0.84 per eV per atom. So large a change may come from a sharp peak, and is then unreliable."]}, "run_times": {"this_property": ["r²SCAN single point with electric field gradients, 2 runs (12 atoms, spin-polarised): 20 s (676 k-points) and 84 s (1,445 k-points) on 16 vCPUs.", "r²SCAN single point (12 atoms, 676 k-points, spin-polarised): 41 s on 16 vCPUs (Intel Xeon).", "Together these used 39 vCPU-minutes."]}}